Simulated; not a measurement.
{"formula": "Cu2PtSe4", "space_group": "Imma", "property": "band gap", "method": {"name": "HSE06, without phonons or spin–orbit coupling, but for the values that name the coupling", "program": "dft", "known_error": "In our tests HSE06 closed several narrow gaps, of up to 0.3 eV, and an optical one of 0.75 eV. A zero can also be false where the real crystal has a lower symmetry."}, "notes": ["The calculation keeps the crystal's symmetry, so it could miss a gap that needs orbitals or charges to order, or atoms to pair."], "structure": {"cell": {"a": 7.051, "b": 7.328, "c": 10.796}, "sites": [["Cu", "4c", 0.25, 0.25, 0.25], ["Cu", "4e", 0, 0.25, 0.6478], ["Pt", "4a", 0, 0, 0], ["Se", "8h", 0, 0.02, 0.2317], ["Se", "8i", 0.2437, 0.25, 0.0041]], "relaxed_in": "r²SCAN", "starting_structure": "a calculated one from the Alexandria database"}, "values": {"band_gap_eV": 0.0, "band_gap_with_spin_orbit_eV": 0.0}, "ground_state": {"method": "r²SCAN", "program": "dft", "energy_above_hull_meV_per_atom": 51, "band_gap_eV": 0.0, "band_gap_with_spin_orbit_eV": 0.0, "magnetic_order": "none"}, "notes_on_the_results": {"notes": ["When HSE06 is made self-consistent with spin–orbit coupling, there is still no gap."]}, "run_times": {"this_property": ["HSE06 single point with band energies (14 atoms, 4×4×4 k-mesh, bands at 5 k-points): 2.3 min on 16 vCPUs (Intel Xeon).", "HSE06 single point (14 atoms, 4×4×4 k-mesh): 53 s on 16 vCPUs (Intel Xeon).", "r²SCAN+SOC single point with band energies (14 atoms, 5×5×5 k-mesh, with a search for the band edges over many further k-points): 35 s on 16 vCPUs (Intel Xeon).", "HSE06+SOC single point with band energies (14 atoms, 4×4×4 k-mesh, bands at 1 k-point): 8.8 min on 32 vCPUs (Intel Xeon).", "Together these used 5.7 vCPU-hours."]}}